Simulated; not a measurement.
{"formula": "FrRh(SO4)2", "space_group": "P-1", "property": "relaxed structure and formation energy", "method": {"name": "r²SCAN", "program": "dft", "known_error": "On oxides and halides in our tests, it missed measured formation enthalpies by 0.07 eV per atom and volumes by 1% on average."}, "notes": ["A learned potential took the relaxation's first steps, and DFT finished it. No distortion of lower symmetry was looked for, except any that an order of spins or orbitals brings, so the crystal may be unstable against one.", "The values with spin–orbit coupling rest on a further run, with no atom moved. All the others leave it out.", "The hull is built from a list of measured and predicted phases of these elements, in the same method. Most of those were relaxed by a learned potential and then loosely by DFT, which in a few left the potential's cell as it was.", "A label such as O1 counts that element's sites, in the structure's order.", "Our list of phases has no other structure of this formula, so none was compared.", "Nearly all the compounds of Fr from which the hull is built are copies of like elements' compounds, so a missing competing phase is likelier than usual.", "Francium has no stable isotope, so this crystal is radioactive.", "In our tests on compounds of Rh, Ir, Pd, Pt or Au with oxygen or a halogen, the gap in r²SCAN was typically 30 to 50% narrower than HSE06's, which may itself be too wide."], "structure": {"cell": {"a": 4.806, "b": 4.908, "c": 8.983, "alpha": 74.57, "beta": 78.16, "gamma": 63.66}, "sites": [["Fr", "1a", 0, 0, 0], ["Rh", "1h", 0.5, 0.5, 0.5], ["S", "2i", 0.1776, 0.2203, 0.3258], ["O", "2i", 0.1676, 0.5881, 0.6855], ["O", "2i", 0.2239, 0.8872, 0.3576], ["O", "2i", 0.2746, 0.2678, 0.4589], ["O", "2i", 0.3355, 0.3002, 0.1764]], "relaxed_in": "r²SCAN", "before_relaxation": {"source": "a guess, made by putting other elements into another crystal's structure, with its cell estimated from like compounds, by learned potentials and a fit to DFT's volumes", "space_group": "P-1", "cell": {"a": 4.845, "b": 4.954, "c": 8.778, "alpha": 74.18, "beta": 77.51, "gamma": 63.54}, "sites": [["Fr", "1a", 0, 0, 0], ["Rh", "1h", 0.5, 0.5, 0.5], ["S", "2i", 0.1819, 0.2211, 0.3201], ["O", "2i", 0.1639, 0.5949, 0.6895], ["O", "2i", 0.2376, 0.8868, 0.349], ["O", "2i", 0.2738, 0.2684, 0.458], ["O", "2i", 0.337, 0.3088, 0.1655]]}}, "values": {"formation_energy_eV_per_atom": -1.479, "energy_above_hull_meV_per_atom": 0, "band_gap_eV": 2.04, "gap_is_direct": false, "least_direct_gap_eV": 2.21, "density_g_per_cm3": 4.72, "volume_Å3_per_atom": 15.17, "magnetic_order": "none", "formation_energy_with_spin_orbit_eV_per_atom": -1.48, "band_gap_with_spin_orbit_eV": 2.04, "least_direct_gap_with_spin_orbit_eV": 2.2, "dimensions_of_bonding": 3, "is_polar": false, "nearest_neighbours_Å": {"S–O": 1.45, "Rh–O": 2.02, "Fr–O": 3.14}, "neighbours": {"Fr": "12 O at 3.14 to 3.71 Å", "Rh": "6 O (2 at 2.02, 2 at 2.04 and 2 at 2.05 Å) [RhO₆ octahedron, angles 84 to 96°]", "S": "4 O at 1.45 to 1.51 Å", "O1": "1 S at 1.51 Å, 1 Rh at 2.05 Å (S–O–Rh 125°) and 2 Fr at 3.66 and 3.71 Å", "O2": "1 S at 1.50 Å, 1 Rh at 2.04 Å (S–O–Rh 132°) and 1 Fr at 3.42 Å", "O3": "1 S at 1.47 Å and 1 Rh at 2.02 Å (S–O–Rh 139°)", "O4": "1 S at 1.45 Å and 3 Fr (1 at 3.14, 1 at 3.18 and 1 at 3.42 Å)"}, "shortest_distances_of_other_pairs_Å": {"Fr–S": 3.74}, "lowest_mixture_of_other_formulas": [{"formula": "Rh2(SO4)3", "space_group": "R-3", "share_of_atoms": 0.472, "formation_energy_eV_per_atom": -1.198, "structure_is_from": "OQMD"}, {"formula": "Fr2S2O7", "space_group": "P-1", "share_of_atoms": 0.458, "formation_energy_eV_per_atom": -1.777, "structure_is_by_analogy": true}, {"formula": "Rh2O3", "space_group": "Pbcn", "share_of_atoms": 0.069, "formation_energy_eV_per_atom": -0.894, "structure_is_from": "the Materials Project"}], "energy_above_that_mixture_meV_per_atom": -37}, "notes_on_the_results": {"notes": ["Through its 6 O, Rh shares corners with 6 S. Through its 4 O, S shares corners with 3 Rh. That count leaves out Fr.", "The formation energy is relative to bcc Fr (a calculated form, as the solid has never been made), fcc Rh, orthorhombic S₈ and O₂ molecules.", "The relaxed crystal is itself among the listed phases, one built by analogy with a form of CsRhS₂O₈.", "No moments survive from a start with parallel spins.", "The band gap is indirect, from the zone-boundary point k = (0.5, 0.5, 0.5) to the zone-boundary point k = (0.5, 0, 0.5). The least direct gap lies at the zone-boundary point k = (0.5, 0, 0). Here k is in the reciprocal axes of the conventional cell."]}, "run_times": {"relaxation_and_ground_state": ["The learned potential PET-MAD, first guess at the structure, which DFT may not use (12 atoms): 14 s on 4 vCPUs (AMD EPYC).", "r²SCAN single point, 2 runs (12 atoms): 10 s (32 k-points) and 58 s (60 k-points, spin-polarised) on 4 vCPUs.", "r²SCAN single point (12 atoms, 224 k-points): 14 s on 16 vCPUs (AMD EPYC).", "r²SCAN relaxation (12 atoms, 60 k-points, 12 steps): 58 s on 16 vCPUs (AMD EPYC).", "r²SCAN single point with band energies, 2 runs (12 atoms, 60 k-points): 10 s (bands at 67 k-points) and 14 s (bands at 176 k-points) on 16 vCPUs (AMD EPYC).", "r²SCAN single point with band energies (12 atoms, 60 k-points, bands at 30 k-points): 17 s on 4 vCPUs (AMD EPYC).", "r²SCAN+SOC single point with band energies (12 atoms, 32 k-points, bands at 12 k-points): 22 s on 16 vCPUs (AMD EPYC).", "Together these used 38 vCPU-minutes."]}}